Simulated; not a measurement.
{"formula": "Mg8In", "space_group": "I4/mmm", "property": "Bader charges", "method": {"name": "r²SCAN, with Bader's analysis of the density", "program": "our DFT code", "known_error": "In our tests on over 100 crystals, our DFT code's and VASP's mean charges of an element differed by 0.01 e in the median, and by about 0.3 e at most, in perchlorates, where our DFT code's match a calculation with all the electrons."}, "notes": ["Sites are numbered by element in the order of the structure's list, and are given only where an element's atoms differ by 0.05 e or more.", "A Bader charge is not an oxidation state: in a salt it's usually smaller, and in an alloy it also counts how the atoms share the space.", "Our own script averages the atoms' charges, and gives any maximum of the density on a bond between two like atoms of a non-metal or metalloid to those atoms.", "Electrons between the atoms, as in an electride, count as an atom's unless the density has a maximum there."], "structure": {"cell": {"a": 9.488, "c": 4.496}, "sites": [["Mg", "8h", 0.3346, 0.3346, 0], ["Mg", "8i", 0.3318, 0, 0], ["In", "2a", 0, 0, 0]], "relaxed_in": "r²SCAN", "starting_structure": "a calculated one from the Alexandria database"}, "values": {"mean_charges_e": {"Mg": 0.41, "In": -3.28}, "charges_of_unlike_sites_e": {"Mg1": 0.37, "Mg2": 0.45}, "mean_basin_volumes_Å3": {"Mg": 18.4, "In": 55.2}}, "ground_state": {"method": "r²SCAN", "program": "our DFT code", "energy_above_hull_meV_per_atom": 10, "magnetic_order": "none"}, "run_times": {"this_property": ["Our DFT code, r²SCAN single point with Bader charges (9 atoms, 648 k-points): 26 s on 4 vCPUs (AMD EPYC)."]}}